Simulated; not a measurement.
{"material": "Hf2Al", "space_group": "I4/mcm (140)", "method": "Plane-wave PAW DFT in our DFT code, on a perfect, fully ordered crystal, which may really be disordered, or stable only at another pressure or temperature. The main method, r²SCAN, relaxed it at 0 K within its space group, and searched its primitive cell for a lower electronic or magnetic state. Its Fermi surface is in r²SCAN, PBEsol, LAK (the meta-GGA of Lebeda, Aschebrock and Kümmel), HSE06 and r²SCAN with spin–orbit coupling, all from that structure and any moments, with no further search. Spin–orbit coupling is left out unless it's named. The interpolated bands were cut into sheets at a row of energies, for a thermal mean at 295 K, and Chambers's formula was summed over the electrons' semiclassical orbits on them, without magnetic breakdown. Except in any section on phonons, the scattering isn't calculated. Every state is assumed to have either the same mean free path λ or the same relaxation time, whose size then cancels from the weak-field Hall coefficient. In r²SCAN, PBEsol, LAK, HSE06 and r²SCAN with spin–orbit coupling the sheets are the program's coarser ones, since the run with the usual ones failed. The Hall tensors for assumed scattering in r²SCAN, PBEsol, LAK, HSE06 and r²SCAN with spin–orbit coupling, at 295 K, and any bands' parts of them, come instead from further runs, in which our own code summed the weak-field limit of Chambers's formula over the sheets' triangles, with no orbits. Those sheets were cut at the usual accuracy, though in PBEsol, LAK, HSE06 and r²SCAN with spin–orbit coupling without the program's optional refinement.", "definitions": "The Hall tensor R is that of E = (R B) × J, and is negative for electrons. Its mean is a third of its trace. The Hall density is 1/|eR|, from that mean, and counts the carriers only for a single round pocket. ρλ is the resistivity times an equal path, and its mean is that of the mean conductivity. The Hall mobility is the size of the mean R over the mean resistivity, so in an anisotropic metal it mixes directions. It's left out where the anisotropy is extreme, or puts it above the mobility for every choice of axes. The ballistic conductance is per area of the named plane. x lies along a, y in the plane of a and b, and z at right angles to both.", "tests": "Our tests, as shares of a Hall tensor's largest component (or of 0.5e-10 m³/C, if that is more), for assumed scattering: in the main method, finer meshes and sheets moved about 4,000 metals' tensors at 0 K by a median 0.3%, about one in 100 by over 10%, and the worst by 56%. Our own sum over the triangles stands in for the orbits where the usual sheets failed, where ρλ differs over tenfold between directions, or where the tensors at 0 and 295 K lie very far apart. In PBEsol, VASP with BoltzTraP2 repeated 131 cells of up to 8 atoms within a median 2.5% for equal paths and 5% for equal times, though a tenth were over about 20% off, and the worst 73%. The finer settings moved the mean transverse magnetoresistance at 100 T nm by a median 0.3% of itself and up to 20%, where it's over 0.001%. HSE06's k-mesh is twice as coarse as the others', and neither it nor the phonons' meshes were tested.", "lab_check": "Our Hall coefficients missed their lab check, which was fixed beforehand for equal paths. In 15 nonmagnetic compounds at room temperature, two of them silicides and none an aluminide, the main method's differed from the measured ones by a median 59%, with one sign wrong, and 5 of 14 elements' signs were wrong too. For equal times the compounds' differed by 57%, with no sign wrong. With the phonons' own scattering they differed by 39%, with no sign wrong, in the 14 that gave a value. Most of the measurements are of films or were read off figures, and three doubtful ones were left out. Other studies of three of our worst misses, which we looked for only afterwards, differ from those used by up to tenfold and lie nearer to ours, so these figures may overstate our errors up to twofold.", "series": ["The Al–Hf system: Hall coefficients", "Crystals in I4/mcm with 4 Hf and 2 X in the primitive cell: Hall coefficients"], "doubts": ["Some of these results are doubtful; see the notes after them."], "with_the_phonons'_scattering": {"method": "The linearised Boltzmann equation was solved at 295 K, at each functional's own 0 K lattice and without spin–orbit coupling, with harmonic phonons and their couplings from density-functional perturbation theory. It leaves out thermal expansion, anharmonicity, defects and all other scattering. The mean free path is ρλ over the resistivity, averaged over three axes.", "by_method": {"r²SCAN": {"Hall_coefficient_1e-10_m3_C": {"field along a": 2.08, "field along c": 6.11, "mean": 3.42}, "resistivity_uohm_cm": {"along a": 64.6, "along c": 29.4, "mean": 46.2}, "mean_free_path_nm": 2.88, "Hall_mobility_cm2_V_s": 7.4, "cell_lengths_A": [6.807, 6.807, 5.24]}}, "the_resistivity's_lab_check": "This method missed its lab check. At room temperature the main method differed from the measured phonon-limited resistivities of 10 compounds by a factor of 1.6 on average (7 too low). Studies of one compound can differ by 70%. It differed from 16 less certain values, most of which include defects' resistance, by a factor of 1.9 on average (15 too low)."}, "Hall_coefficient_at_295_K_for_assumed_scattering_1e-10_m3_C": {"r²SCAN": {"equal_mean_free_paths": {"field along a": 0.25, "field along c": 5.18, "mean": 1.89}, "equal_relaxation_times": {"field along a": 1.61, "field along c": 6.57, "mean": 3.26}}, "PBEsol": {"equal_mean_free_paths": {"field along a": 0.458, "field along c": 5.51, "mean": 2.14}, "equal_relaxation_times": {"field along a": 1.55, "field along c": 5.93, "mean": 3.02}}, "LAK": {"equal_mean_free_paths": {"field along a": 0.32, "field along c": 5.48, "mean": 2.04}, "equal_relaxation_times": {"field along a": 1.27, "field along c": 6.95, "mean": 3.17}}, "HSE06": {"equal_mean_free_paths": {"field along a": 0.284, "field along c": 7.31, "mean": 2.63}, "equal_relaxation_times": {"field along a": 1.46, "field along c": 8.39, "mean": 3.77}}, "r²SCAN with spin–orbit coupling": {"equal_mean_free_paths": {"field along a": 0.218, "field along c": 4.2, "mean": 1.55}, "equal_relaxation_times": {"field along a": 1.74, "field along c": 6.25, "mean": 3.24}}}, "its_mean_for_equal_paths": {"sign": "All 5 methods with a value have it positive, though they share that assumption.", "range_across_methods_1e-10_m3_C": 1.08, "as_percent_of_their_mean_size": 53.0}, "from_that_mean": {"r²SCAN": {"sign": "as of holes", "Hall_density_1e22_per_cm3": 3.3, "Hall_density_per_atom": 0.667, "Hall_mobility_for_each_nm_of_path_cm2_V_s": 1.41}, "PBEsol": {"sign": "as of holes", "Hall_density_1e22_per_cm3": 2.91, "Hall_density_per_atom": 0.589, "Hall_mobility_for_each_nm_of_path_cm2_V_s": 1.65}, "LAK": {"sign": "as of holes", "Hall_density_1e22_per_cm3": 3.06, "Hall_density_per_atom": 0.619, "Hall_mobility_for_each_nm_of_path_cm2_V_s": 1.48}, "HSE06": {"sign": "as of holes", "Hall_density_1e22_per_cm3": 2.38, "Hall_density_per_atom": 0.481, "Hall_mobility_for_each_nm_of_path_cm2_V_s": 1.84}, "r²SCAN with spin–orbit coupling": {"sign": "as of holes", "Hall_density_1e22_per_cm3": 4.04, "Hall_density_per_atom": 0.817, "Hall_mobility_for_each_nm_of_path_cm2_V_s": 1.12}}, "by_band_in_r²SCAN_for_equal_paths": {"about": "The bands near the Fermi level, upwards in energy, but for those with next to no part. Two that a screw axis sticks together on a face of the zone count as one.", "bands": [{"percent_of_the_conductivity": 1.5, "part_of_the_mean_Hall_coefficient_1e-10_m3_C": 0.432}, {"percent_of_the_conductivity": 13.9, "part_of_the_mean_Hall_coefficient_1e-10_m3_C": 1.51}, {"percent_of_the_conductivity": 41.9, "part_of_the_mean_Hall_coefficient_1e-10_m3_C": 1.62}, {"percent_of_the_conductivity": 42.7, "part_of_the_mean_Hall_coefficient_1e-10_m3_C": -1.67}]}, "magnetoresistance": {"about": "The rise of the resistivity in a field, in % and to no finer than 0.001, for equal paths. It depends only on the field times the path. A mean is over fields and currents along x, y and z. These values have no lab check.", "transverse_mean": {"r²SCAN": {"100 T nm": 2.1, "1000 T nm": 43.0}, "PBEsol": {"100 T nm": 2.3, "1000 T nm": 49.0}, "LAK": {"100 T nm": 1.9, "1000 T nm": 39.0}, "HSE06": {"100 T nm": 1.7, "1000 T nm": 35.0}, "r²SCAN with spin–orbit coupling": {"100 T nm": 1.9, "1000 T nm": 42.0}}, "longitudinal_mean": {"r²SCAN": {"100 T nm": 1.1, "1000 T nm": 18.0}, "PBEsol": {"100 T nm": 1.2, "1000 T nm": 21.0}, "LAK": {"100 T nm": 1.1, "1000 T nm": 18.0}, "HSE06": {"100 T nm": 1.0, "1000 T nm": 17.0}, "r²SCAN with spin–orbit coupling": {"100 T nm": 0.91, "1000 T nm": 17.0}}, "in_r²SCAN_at_100_T_nm": {"field along x": {"current along x": 1.4, "current along y": 2.3, "current along z": 1.7}, "field along y": {"current along x": 2.3, "current along y": 1.4, "current along z": 1.7}, "field along z": {"current along x": 2.4, "current along y": 2.4, "current along z": 0.33}}}, "Fermi_surface": {"r²SCAN": {"rho_lambda_1e-16_ohm_m2": {"along a": 18.2, "along c": 8.85, "mean": 13.5}, "mean_speed_1e5_m_s": 3.8, "ballistic_conductance_1e15_S_m2": {"(001)": 0.697, "(100)": 0.451, "(110)": 0.446, "(101)": 0.646, "(111)": 0.605}}, "PBEsol": {"rho_lambda_1e-16_ohm_m2": {"along a": 16.9, "along c": 8.86, "mean": 13.0}, "mean_speed_1e5_m_s": 3.49, "ballistic_conductance_1e15_S_m2": {"(001)": 0.704, "(100)": 0.473, "(110)": 0.48, "(101)": 0.662, "(111)": 0.623}}, "LAK": {"rho_lambda_1e-16_ohm_m2": {"along a": 19.5, "along c": 8.64, "mean": 13.8}, "mean_speed_1e5_m_s": 4.15, "ballistic_conductance_1e15_S_m2": {"(001)": 0.704, "(100)": 0.431, "(110)": 0.422, "(101)": 0.643, "(111)": 0.597}}, "HSE06": {"rho_lambda_1e-16_ohm_m2": {"along a": 21.6, "along c": 8.49, "mean": 14.3}, "mean_speed_1e5_m_s": 4.68, "ballistic_conductance_1e15_S_m2": {"(001)": 0.702, "(100)": 0.398, "(110)": 0.394, "(101)": 0.635, "(111)": 0.584}}, "r²SCAN with spin–orbit coupling": {"rho_lambda_1e-16_ohm_m2": {"along a": 18.7, "along c": 9.07, "mean": 13.8}, "mean_speed_1e5_m_s": 3.72, "ballistic_conductance_1e15_S_m2": {"(001)": 0.681, "(100)": 0.439, "(110)": 0.434, "(101)": 0.63, "(111)": 0.59}}}, "at_0_K": {"Hall_coefficient_1e-10_m3_C": {"r²SCAN": {"equal_mean_free_paths": {"field along a": -0.224, "field along c": 7.79, "mean": 2.45}, "equal_relaxation_times": {"field along a": 1.42, "field along c": 7.05, "mean": 3.3}}}, "largest_change_of_a_component_with_finer_meshes_and_sheets_in_r²SCAN": {"equal_mean_free_paths": {"1e-10_m3_C": 0.011, "percent_of_the_largest_component": 0.1}, "equal_relaxation_times": {"1e-10_m3_C": 0.003, "percent_of_the_largest_component": 0.0}}}, "copper_calculated_likewise": {"Hall_coefficient_at_295_K_1e-10_m3_C": {"with_the_phonons'_scattering": {"r²SCAN": -0.399, "PBEsol": -0.389, "RPBE": -0.477}, "equal_mean_free_paths": {"r²SCAN": -0.357, "PBEsol": -0.358, "LAK": -0.35, "HSE06": -0.375}, "equal_relaxation_times": {"r²SCAN": -0.452, "PBEsol": -0.453, "LAK": -0.444, "HSE06": -0.472}}, "transverse_magnetoresistance_at_100_T_nm_percent": {"r²SCAN": 0.027, "PBEsol": 0.027, "LAK": 0.027, "HSE06": 0.028}}, "structure_in_r²SCAN": {"conventional_cell": {"lengths_A": [6.8071, 6.8071, 5.2402], "angles_deg": [90.0, 90.0, 90.0]}, "primitive_vectors_A": [[-3.4036, 3.4036, 2.6201], [3.4036, -3.4036, 2.6201], [3.4036, 3.4036, -2.6201]], "fractional_sites": [["Hf", 0.6516, 0.1516, 0.8031], ["Hf", 0.3484, 0.8484, 0.1969], ["Hf", 0.1516, 0.3484, 0.5], ["Hf", 0.8484, 0.6516, 0.5], ["Al", 0.25, 0.25, 0.0], ["Al", 0.75, 0.75, 0.0]]}, "notes_on_the_results": {"doubts": ["In HSE06 the program warned of a possible lower state, with a gap or unpaired spins, though true metals can get that warning too. None was searched for.", "In r²SCAN its ρλ differs 2.1-fold between directions, so a polycrystal's Hall coefficient can lie far from this mean."]}, "run_times": ["r²SCAN relaxation of the crystal, with a search for lower electronic states, in our DFT code (6 atoms): 348 s on 32 vCPUs (AMD EPYC 9755).", "r²SCAN Fermi sheets at 295 K, with their orbits in a magnetic field, in our DFT code, in which at least one calculation stopped for want of memory: 75 s on 16 vCPUs (Intel Xeon).", "r²SCAN Fermi sheets at 295 K, with their orbits in a magnetic field, in our DFT code (6 atoms): 53 s on 16 vCPUs (Intel Xeon).", "r²SCAN Fermi sheets at 0 K, with their orbits in a magnetic field, in our DFT code, 2 runs (6 atoms): 32 to 43 s each on 16 vCPUs (AMD EPYC 9755, AMD EPYC 9R45).", "PBEsol Fermi sheets at 295 K, with their orbits in a magnetic field, in our DFT code, in which at least one calculation stopped for want of memory: 27 s on 16 vCPUs (AMD EPYC 9R45).", "PBEsol Fermi sheets at 295 K, with their orbits in a magnetic field, in our DFT code (6 atoms): 34 s on 16 vCPUs (AMD EPYC).", "LAK Fermi sheets at 295 K, with their orbits in a magnetic field, in our DFT code, in which at least one calculation stopped for want of memory: 38 s on 16 vCPUs (AMD EPYC).", "LAK Fermi sheets at 295 K, with their orbits in a magnetic field, in our DFT code (6 atoms): 71 s on 16 vCPUs (AMD EPYC 9755).", "HSE06 Fermi sheets at 295 K, with their orbits in a magnetic field, in our DFT code, in which at least one calculation stopped for want of memory: 45 s on 16 vCPUs (AMD EPYC).", "HSE06 Fermi sheets at 295 K, with their orbits in a magnetic field, in our DFT code (6 atoms): 49 s on 16 vCPUs (AMD EPYC).", "r²SCAN with spin–orbit coupling Fermi sheets at 295 K, with their orbits in a magnetic field, in our DFT code, in which at least one calculation stopped for want of memory: 84 s on 16 vCPUs (AMD EPYC).", "r²SCAN with spin–orbit coupling Fermi sheets at 295 K, with their orbits in a magnetic field, in our DFT code (6 atoms): 50 s on 16 vCPUs (AMD EPYC).", "r²SCAN phonons and their Hall coefficient, in our DFT code (6 atoms): 2,248 s on 32 vCPUs (Intel Xeon).", "r²SCAN Fermi sheets at 295 K, for the sum over their triangles, in our DFT code (6 atoms): 200 s on 16 vCPUs (Intel Xeon).", "PBEsol Fermi sheets at 295 K, for the sum over their triangles, in our DFT code (6 atoms): 16 s on 16 vCPUs (AMD EPYC).", "LAK Fermi sheets at 295 K, for the sum over their triangles, in our DFT code (6 atoms): 128 s on 16 vCPUs (Intel Xeon).", "HSE06 Fermi sheets at 295 K, for the sum over their triangles, in our DFT code (6 atoms): 32 s on 16 vCPUs (AMD EPYC).", "r²SCAN with spin–orbit coupling Fermi sheets at 295 K, for the sum over their triangles, in our DFT code (6 atoms): 141 s on 16 vCPUs (Intel Xeon)."]}